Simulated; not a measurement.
{"formula": "Y6BiSe5", "space_group": "C2/m", "property": "relaxed structure and formation energy", "method": {"name": "r²SCAN+rVV10", "program": "dft"}, "notes": ["A learned potential took the relaxation's first steps, and DFT finished it. No distortion of lower symmetry was looked for, except any that an order of spins or orbitals brings, so the crystal may be unstable against one.", "The values with spin–orbit coupling rest on a further run, with no atom moved. All the others leave it out.", "The hull is built from a list of measured and predicted phases of these elements, in the same method. Most of those were relaxed by a learned potential and then loosely by DFT, which in a few left the potential's cell as it was.", "In our tests the cohesive energies of 22 transition metals missed by 0.4 eV per atom on average, and a compound carries its elements' errors in proportion.", "Without spin–orbit coupling, which lowers free atoms of Tl, Pb, Bi and Po, the cohesive energy is too high.", "The states at the Fermi level are averaged over about 0.1 eV.", "A label such as Y1 counts that element's sites, in the structure's order.", "The formation energy is relative to hcp Y (ferromagnetic in r²SCAN+rVV10, unlike the real metal; the moments lower that metal by about 40 meV per Y atom), rhombohedral Bi and trigonal Se.", "Our list of phases has no other structure of this formula, so none was compared."], "structure": {"cell": {"a": 7.136, "b": 12.372, "c": 7.174, "beta": 109.49}, "sites": [["Y", "4i", 0.2608, 0, 0.7395], ["Y", "8j", 0.2379, 0.3273, 0.7338], ["Bi", "2a", 0, 0, 0], ["Se", "2d", 0, 0.5, 0.5], ["Se", "4g", 0, 0.332, 0], ["Se", "4h", 0, 0.1603, 0.5]], "relaxed_in": "r²SCAN+rVV10", "before_relaxation": {"source": "a calculated one from the Alexandria database", "space_group": "C2/m", "cell": {"a": 7.189, "b": 12.439, "c": 7.231, "beta": 109.4}, "sites": [["Y", "4i", 0.2616, 0, 0.7405], ["Y", "8j", 0.2381, 0.327, 0.7343], ["Bi", "2a", 0, 0, 0], ["Se", "2d", 0, 0.5, 0.5], ["Se", "4g", 0, 0.332, 0], ["Se", "4h", 0, 0.1599, 0.5]]}}, "values": {"formation_energy_eV_per_atom": -1.874, "energy_above_hull_meV_per_atom": 17, "cohesive_energy_eV_per_atom": 5.38, "band_gap_eV": 0.0, "states_at_fermi_level_per_eV_per_atom": 0.42, "unenhanced_sommerfeld_coefficient_mJ_per_K2_per_mol_of_atoms": 0.99, "density_g_per_cm3": 6.33, "volume_Å3_per_atom": 24.88, "magnetic_order": "none", "formation_energy_with_spin_orbit_eV_per_atom": -1.869, "band_gap_with_spin_orbit_eV": 0.0, "states_at_fermi_level_with_spin_orbit_per_eV_per_atom": 0.42, "dimensions_of_bonding": 3, "is_polar": false, "nearest_neighbours_Å": {"Y–Se": 2.8, "Y–Bi": 3.05}, "neighbours": {"Y1": "5 Se (1 at 2.80, 2 at 2.87 and 2 at 2.93 Å) and 1 Bi at 3.05 Å", "Y2": "5 Se at 2.84 to 2.95 Å and 1 Bi at 3.05 Å", "Bi": "6 Y at 3.05 Å [octahedron]", "Se1": "6 Y (2 at 2.80 and 4 at 2.89 Å)", "Se2": "6 Y (2 at 2.93, 2 at 2.94 and 2 at 2.95 Å)", "Se3": "6 Y (2 at 2.84, 2 at 2.87 and 2 at 2.90 Å)"}, "shortest_distances_of_other_pairs_Å": {"Y–Y": 3.9}, "lowest_mixture_of_other_formulas": [{"formula": "YSe", "space_group": "Fm-3m", "share_of_atoms": 0.833, "formation_energy_eV_per_atom": -2.041, "structure_is_from": "the Materials Project"}, {"formula": "YBi", "space_group": "Fm-3m", "share_of_atoms": 0.167, "formation_energy_eV_per_atom": -1.141, "structure_is_from": "the Materials Project"}], "energy_above_that_mixture_meV_per_atom": 17}, "notes_on_the_results": {"notes": ["Through its 5 Se, each Y shares edges with 8 Y, and corners with 9 Y (Y–Se–Y 95 to 180°). That count leaves out Bi.", "The relaxed crystal is itself among the listed phases, one from Alexandria.", "No lower state came from starting with parallel spins."], "on_the_method": {"known_error": "On compounds with a large volume per atom in our tests, it missed measured formation enthalpies by 0.06 eV per atom and volumes by 1.7% on average. Its competing phases and elements may have used any of our builds. Put on one zero, their energies agreed within 0.13 meV per atom in nine of ten, but about one magnetic run in fifty ended in another state."}}, "run_times": {"relaxation_and_ground_state": ["The learned potential PET-MAD, first guess at the structure, which DFT may not use (12 atoms): 11 s on 4 vCPUs (AMD EPYC).", "r²SCAN+rVV10 single point (12 atoms, 32 k-points, spin-polarised): 27 s on 4 vCPUs (AMD EPYC).", "r²SCAN+rVV10 single point, 4 runs (12 atoms): from 7 s (5×5×5 k-mesh, light settings) to 15 s (288 k-points) on 16 vCPUs (AMD EPYC), summing to 43 s.", "r²SCAN+rVV10 relaxation (12 atoms, 135 k-points, 5 steps): 15 s on 16 vCPUs (AMD EPYC).", "r²SCAN+rVV10 single point with band energies (12 atoms, 180 k-points, bands at 241 k-points): 22 s on 16 vCPUs (AMD EPYC).", "r²SCAN+rVV10 single point with density of states (12 atoms, 4×4×4 k-mesh, 8×8×8 k-mesh for the density of states): 13 s on 16 vCPUs (AMD EPYC).", "r²SCAN+rVV10+SOC single point with density of states (12 atoms, 4×4×4 k-mesh, 8×8×8 k-mesh for the density of states): 47 s on 16 vCPUs (AMD EPYC).", "Together these used 40 vCPU-minutes."]}}